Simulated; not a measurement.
{"formula": "C15H11CrNO3", "space_group": "P-1", "property": "electric field gradients and quadrupole couplings", "method": {"name": "r²SCAN+rVV10", "program": "dft", "known_error": "In our tests on 74 crystals, 83 quadrupole couplings of various elements lay typically 10% from the measured ones, and within 25% four times in five, though small ones can be far off."}, "notes": ["The gradients are for atoms at rest. Vzz is the tensor's principal value of largest size. A coupling is the size of eQVzz/h, for the isotope's tabulated quadrupole moment Q (Stone, IAEA, INDC(NDS)-0833, 2021). A site's number counts its element's sites in the structure's order.", "Our tests had no ²H, and no ¹⁴N in a molecule. Where water or a CH₃, NH₃ or NH₄ group turns, a measured coupling is an average, and can be far smaller.", "The remaining notes are on the crystal's structure and ground state.", "In a crystal of molecules, the gap in r²SCAN+rVV10 was typically 35 to 45% narrower than by G₀W₀ in our tests."], "caution": "Some of these results are doubtful; see the notes after them.", "structure": {"cell": {"a": 8.361, "b": 8.712, "c": 9.027, "alpha": 96.9, "beta": 108.49, "gamma": 91.23}, "sites": [["N", "2i", 0.1534, 0.3235, 0.1308], ["H", "2i", 0.0604, 0.2781, 0.5543], ["H", "2i", 0.1169, 0.9748, 0.1431], ["H", "2i", 0.1164, 0.8539, 0.8823], ["H", "2i", 0.1114, 0.3699, 0.0293], ["H", "2i", 0.1432, 0.7575, 0.3025], ["H", "2i", 0.1148, 0.3732, 0.2194], ["H", "2i", 0.2981, 0.108, 0.5831], ["H", "2i", 0.3331, 0.2735, 0.9363], ["H", "2i", 0.3433, 0.2695, 0.4158], ["H", "2i", 0.3886, 0.8613, 0.5265], ["H", "2i", 0.3988, 0.8538, 1.0055], ["Cr", "2i", 0.4086, 0.6238, 0.7399], ["C", "2i", 0.0261, 0.9556, 0.2031], ["C", "2i", 0.0421, 0.8352, 0.2941], ["C", "2i", 0.0732, 0.1855, 0.6266], ["C", "2i", 0.1068, 0.9481, 0.8123], ["C", "2i", 0.2059, 0.089, 0.6416], ["C", "2i", 0.2258, 0.9705, 0.7365], ["C", "2i", 0.2549, 0.5509, 0.5522], ["C", "2i", 0.2577, 0.5586, 0.8274], ["C", "2i", 0.308, 0.2674, 0.1672], ["C", "2i", 0.3768, 0.8799, 0.764], ["C", "2i", 0.3911, 0.2411, 0.0525], ["C", "2i", 0.396, 0.2368, 0.3224], ["C", "2i", 0.4517, 0.8381, 0.6458], ["C", "2i", 0.4559, 0.8319, 0.9134], ["C", "2i", 0.4949, 0.5621, 0.254], ["O", "2i", 0.1561, 0.5218, 0.8821], ["O", "2i", 0.1517, 0.5011, 0.4338], ["O", "2i", 0.4315, 0.6797, 0.2506]], "relaxed_in": "r²SCAN+rVV10", "starting_structure": "a measured one from the Crystallography Open Database"}, "values": {"sites": {"N": {"Vzz_1e21_V_per_m2": -8.13, "asymmetry": 0.3, "Vzz_axis": "at 78° to the line to its nearest atom, an H", "isotope": "14N", "quadrupole_coupling_size_MHz": 4.02, "highest_NQR_line_MHz": 3.31}, "H1": {"Vzz_1e21_V_per_m2": 2.87, "asymmetry": 0.06, "isotope": "2H", "quadrupole_coupling_size_MHz": 0.198, "highest_NQR_line_MHz": 0.151}, "H2": {"Vzz_1e21_V_per_m2": 2.89, "asymmetry": 0.05, "isotope": "2H", "quadrupole_coupling_size_MHz": 0.2, "highest_NQR_line_MHz": 0.153}, "H3": {"Vzz_1e21_V_per_m2": 2.86, "asymmetry": 0.06, "isotope": "2H", "quadrupole_coupling_size_MHz": 0.198, "highest_NQR_line_MHz": 0.151}, "H4": {"Vzz_1e21_V_per_m2": 3.63, "asymmetry": 0.18, "isotope": "2H", "quadrupole_coupling_size_MHz": 0.251, "highest_NQR_line_MHz": 0.199}, "H5": {"Vzz_1e21_V_per_m2": 2.86, "asymmetry": 0.05, "isotope": "2H", "quadrupole_coupling_size_MHz": 0.198, "highest_NQR_line_MHz": 0.151}, "H6": {"Vzz_1e21_V_per_m2": 3.58, "asymmetry": 0.17, "isotope": "2H", "quadrupole_coupling_size_MHz": 0.247, "highest_NQR_line_MHz": 0.196}, "H7": {"Vzz_1e21_V_per_m2": 2.91, "asymmetry": 0.08, "isotope": "2H", "quadrupole_coupling_size_MHz": 0.201, "highest_NQR_line_MHz": 0.155}, "H8": {"Vzz_1e21_V_per_m2": 2.86, "asymmetry": 0.09, "isotope": "2H", "quadrupole_coupling_size_MHz": 0.198, "highest_NQR_line_MHz": 0.153}, "H9": {"Vzz_1e21_V_per_m2": 2.91, "asymmetry": 0.09, "isotope": "2H", "quadrupole_coupling_size_MHz": 0.201, "highest_NQR_line_MHz": 0.155}, "H10": {"Vzz_1e21_V_per_m2": 2.84, "asymmetry": 0.05, "isotope": "2H", "quadrupole_coupling_size_MHz": 0.196, "highest_NQR_line_MHz": 0.15}, "H11": {"Vzz_1e21_V_per_m2": 2.85, "asymmetry": 0.05, "isotope": "2H", "quadrupole_coupling_size_MHz": 0.197, "highest_NQR_line_MHz": 0.15}, "Cr": {"Vzz_1e21_V_per_m2": 3.88, "asymmetry": 0.03, "isotope": "53Cr", "quadrupole_coupling_size_MHz": 14.1, "highest_NQR_line_MHz": 7.04}, "C1": {"Vzz_1e21_V_per_m2": 3.07, "asymmetry": 0.15}, "C2": {"Vzz_1e21_V_per_m2": 3.03, "asymmetry": 0.09}, "C3": {"Vzz_1e21_V_per_m2": 3.15, "asymmetry": 0.05}, "C4": {"Vzz_1e21_V_per_m2": 2.75, "asymmetry": 0.15}, "C5": {"Vzz_1e21_V_per_m2": 2.65, "asymmetry": 0.24}, "C6": {"Vzz_1e21_V_per_m2": 2.34, "asymmetry": 0.67}, "C7": {"Vzz_1e21_V_per_m2": -6.1, "asymmetry": 0.07}, "C8": {"Vzz_1e21_V_per_m2": -6.08, "asymmetry": 0.09}, "C9": {"Vzz_1e21_V_per_m2": 3.47, "asymmetry": 0.57}, "C10": {"Vzz_1e21_V_per_m2": 2.12, "asymmetry": 0.06}, "C11": {"Vzz_1e21_V_per_m2": 1.88, "asymmetry": 0.34}, "C12": {"Vzz_1e21_V_per_m2": 1.7, "asymmetry": 0.28}, "C13": {"Vzz_1e21_V_per_m2": 2.98, "asymmetry": 0.12}, "C14": {"Vzz_1e21_V_per_m2": 3.0, "asymmetry": 0.14}, "C15": {"Vzz_1e21_V_per_m2": -6.32, "asymmetry": 0.04}, "O1": {"Vzz_1e21_V_per_m2": 1.38, "asymmetry": 0.99, "isotope": "17O", "quadrupole_coupling_size_MHz": 0.856, "highest_NQR_line_MHz": 0.227}, "O2": {"Vzz_1e21_V_per_m2": 1.36, "asymmetry": 0.87, "isotope": "17O", "quadrupole_coupling_size_MHz": 0.841, "highest_NQR_line_MHz": 0.227}, "O3": {"Vzz_1e21_V_per_m2": -0.75, "asymmetry": 0.07, "isotope": "17O", "quadrupole_coupling_size_MHz": 0.465, "highest_NQR_line_MHz": 0.139}}}, "ground_state": {"method": "r²SCAN+rVV10", "program": "dft", "energy_above_hull_meV_per_atom": 268, "magnetic_order": "none"}, "notes_on_the_results": {"notes": ["By Löwdin's projections, N's p orbital along the axis of Vzz holds 1.68 electrons, and the two across it 1.27 each on average. These counts move charge from anions to cations, so they compare only between sites with like neighbours, and to about 0.03 electron. In our tests such counts followed large changes of a gradient, but not always those of about 10%.", "Where the asymmetry is near 1, Vzz's sign and axis say little."]}, "run_times": {"this_property": ["r²SCAN+rVV10 single point with electric field gradients (62 atoms, 75 k-points): 57 s on 16 vCPUs (Intel Xeon).", "r²SCAN+rVV10 single point (62 atoms, 75 k-points): 72 s on 16 vCPUs (Intel Xeon).", "Together these used 34 vCPU-minutes."]}}